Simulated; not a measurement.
{"formula": "AgSn4(PO4)6", "space_group": "P-1", "property": "Mössbauer parameters", "of": {"nucleus": "119Sn"}, "method": {"name": "r²SCAN", "program": "dft", "known_error": "In our tests its isomer shifts missed 27 measured ones by 0.12 mm/s on average, and its splittings were typically a quarter off, and too large for tin(II)."}, "notes": ["The parameters are for atoms at rest. Velocities are for the γ ray of 23.87 keV. The splitting has the sign of eQVzz, for the excited level's tabulated quadrupole moment Q of −132 mb (Stone, IAEA, INDC(NDS)-0833, 2021). A site's number counts its element's sites in the structure's order.", "The hyperfine field rests on the calculated magnetic order, leaves out its orbital and dipolar parts, and isn't given as a value. At Sb in Pd₂MnSb it was 15% too large (Phys. Rev. C 13, OSTI 7362589).", "The isomer shift is against CaSnO₃ or SnO₂, from the density at the nucleus by a straight line that is fitted to the measured shifts of 27 sites. How well it ranks similar crystals hasn't been tested.", "Spin–orbit coupling is left out, which can move the gradients at and beside Sn. In our tests it moved some heavy elements' by next to nothing, and Bi's in Bi₂Se₃ by over half.", "The gradients are those of the magnetic state, whose order, uneven filling of the orbitals or slight distortion can give a site a gradient or an asymmetry that the structure's symmetry forbids.", "Where the asymmetry is near 1, the signs and Vzz's axis say little.", "The remaining notes are on the crystal's structure and ground state.", "r²SCAN can choose the wrong magnetic order, or give one to a crystal that really has none."], "caution": "The crystal's structure or ground state is in some doubt; see the notes after the results.", "structure": {"cell": {"a": 8.413, "b": 8.475, "c": 8.829, "alpha": 89.48, "beta": 62.16, "gamma": 60.27}, "sites": [["Ag", "1a", 0, 0, 0], ["Sn", "2i", 0.291, 0.3584, 0.0609], ["Sn", "2i", 0.2961, 0.8535, 0.5603], ["P", "2i", 0.2135, 0.7537, 0.2342], ["P", "2i", 0.2165, 0.5375, 0.7507], ["P", "2i", 0.4981, 0.0374, 0.2497], ["O", "2i", 0.0006, 0.0987, 0.76], ["O", "2i", 0.0303, 0.5154, 0.8052], ["O", "2i", 0.1507, 0.7374, 0.7276], ["O", "2i", 0.1931, 0.8246, 0.4038], ["O", "2i", 0.2404, 0.5625, 0.2298], ["O", "2i", 0.2731, 0.524, 0.8941], ["O", "2i", 0.3322, 0.1769, 0.2081], ["O", "2i", 0.3396, 0.159, 0.886], ["O", "2i", 0.364, 0.8898, 0.7504], ["O", "2i", 0.369, 0.0289, 0.4385], ["O", "2i", 0.3864, 0.7551, 0.0663], ["O", "2i", 0.4101, 0.3872, 0.5724]], "relaxed_in": "r²SCAN", "starting_structure": "a guess, made by putting other elements into another crystal's structure, and relaxing or resizing it with learned potentials"}, "values": {"sites": {"Sn1": {"isomer_shift_mm_per_s": -0.31, "quadrupole_splitting_mm_per_s": 0.23, "Vzz_1e21_V_per_m2": -2.43, "asymmetry": 0.97, "Vzz_axis": "at 25° to its shortest bond (to O)", "contact_hyperfine_field_T": null}, "Sn2": {"isomer_shift_mm_per_s": -0.26, "quadrupole_splitting_mm_per_s": 0.4, "Vzz_1e21_V_per_m2": -4.68, "asymmetry": 0.43, "Vzz_axis": "towards a neighbouring O", "contact_hyperfine_field_T": null}}, "mean_isomer_shift_mm_per_s": -0.29}, "ground_state": {"method": "r²SCAN", "program": "dft", "energy_above_hull_meV_per_atom": 16, "magnetic_order": "ferromagnetic", "kind_of_order_is_decided_in_this_method": false}, "notes_on_the_results": {"notes": ["At Sn1 the calculation gives a contact hyperfine field of −0.6 T, counted as positive along the crystal's net spin moment.", "At Sn2 the calculation gives a contact hyperfine field of −2.9 T, counted as positive along the crystal's net spin moment.", "By Löwdin's projections, Sn1's valence shell holds 0.73 s and 1.37 p electrons, of which the p orbital along the axis of Vzz holds 0.46 electrons, and the two across it 0.45 each on average; Sn2's valence shell holds 0.75 s and 1.37 p electrons, of which the p orbital along the axis of Vzz holds 0.46 electrons, and the two across it 0.45 each on average. These counts move charge from anions to cations, so they compare only between sites with like neighbours, and to about 0.03 electron. In our tests an imbalance of under 0.2 electron followed the gradient poorly. In a few test crystals an s electron was worth about +3.6 mm/s of shift, and a p electron −0.4.", "The remaining notes are on the crystal's structure and ground state.", "The crystal's relaxation began in space group R-3 with 35 atoms in the primitive cell, and didn't keep that symmetry.", "The magnetic order is undecided, since the lowest states are too close to rank with confidence. The spins lie 8.4 Å or more apart and hardly couple, so they would be paramagnetic at all but the lowest temperatures.", "Without a U, the gap in r²SCAN of a compound with moments on an open d shell can be several times too narrow."]}, "run_times": {"this_property": ["r²SCAN single point with electric field gradients (35 atoms, 100 k-points, spin-polarised): 97 s on 16 vCPUs (AMD EPYC).", "r²SCAN single point (35 atoms, 100 k-points, spin-polarised): 3.1 min on 16 vCPUs (AMD EPYC).", "Together these used 76 vCPU-minutes."]}}